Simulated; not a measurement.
{"step": "Ti(CH3)Cl3* → Ti(CH3)Cl2* + Cl*", "covered_by": "CH3CH(CH2)CH3*, 5 in the cell, or 3.6 a nm²", "abbreviations": {"CH3CH(CH2)CH3": "isobutyl, C4H9"}, "face": "Al₃Ti(110)", "about": "Part of a network of reactions for the thermal atomic layer deposition of Al3Ti on itself. The slab was cut from the crystal at rev-vdW-DF2's lattice (a = 3.833, c = 8.610 Å), and is 8.1 Å thick, with its lowest 57% of atoms held and Al outermost. In rev-vdW-DF2 it had the lowest surface energy of 23 endings of 9 low-index faces that aren't polar, each in its smallest cell, at chemical potentials midway between those of the film's equilibria with its two neighbouring solids. In rev-vdW-DF2's tests of this slab with Cl, CO and an adatom, a finer k-mesh than the energies' moved an energy of adsorption by up to 0.03 eV (1.9%), a wider cell (where the site was the same) by 0.007 eV (0.5%), and more held layers by 0.07 eV (4.5%), where the percentages are of those energies' mean size.", "method": "Plane-wave PAW DFT in our DFT code. rev-vdW-DF2 made the structures and vibrations, from starts that learned potentials proposed, and r²SCAN+rVV10, optB88-vdW and RPBE are single points on those structures. optB88-vdW is close kin to rev-vdW-DF2, so their agreement shows little. RPBE has no dispersion, so it binds large fragments too weakly, to the slab and to each other. A star marks what is adsorbed. Energies are electronic, with no zero-point energy unless they say so. PET-MAD ran with D3 dispersion. The slab is Al66Ti18, with its lowest 48 atoms held, in a cell of 1.40 nm² by 27.5 Å, with a dipole correction. Its k-mesh is 2×2 shifted for structures and 3×3 shifted for energies, which are extrapolated from a Gaussian smearing of 0.2 eV. Each energy had a search for lower electronic states. rev-vdW-DF2's also tested for a magnet, and the other methods have spin only where it found one. In a bond or a structure the slab's atoms are marked (s) and the layer's (l), and z is from the slab's highest atom under the layer alone. Atoms count as bonded within 1.22 times the sum of their covalent radii plus 0.1 Å, and hollows of different stacking aren't told apart. Wavenumbers are with the slab held still, so by the reduced mass the stretch of a bond to one of its atoms is too low, by up to about half where that atom is much the lighter. The layer is held still too, so the stretch of a heavy atom's bond to one of its light atoms can be several times too low. The layer's copies are spectators, and whatever the equation names is added to them. Every structure has that same count, which stay whole on the slab but are arranged anew, and its energy is taken against the layer alone, as its own search arranged it, which needn't be the lowest way. What is added can squeeze the spectators into the rest of a small cell, which can cost more than on a wide face at this coverage. Only a metal atom that is added, bare or in a complex, may bond to spectators, and not if one of its ligands is their like. Any other bond to one counts as another species, and so as another step. Whether such a layer would form, or last at a process's temperature, isn't tested here. Each reactant and product is at its lowest found, in a cell of its own with the whole layer. But Ti(CH3)Cl3* was sought by landing the free molecule, so a lower form may lie behind a barrier. A path may pass through such a form, and the values still count from the given one.", "the_layer_alone_in_rev-vdW-DF2": {"copies_by_their_bonds": {"C to 1 Al": 5}}, "search": "The learned potential PET-MAD began 18 scans and 40 guesses with the bonds half made, tried tops in 176 further arrangements of the spectators, and refined the lowest. A further search put DFT's top on the clean face among the spectators. DFT tried only the lowest few paths, and a lower one may exist. Moves between sites, of the spectators too, are taken to be faster than the step.", "known_errors": ["Against 15 barriers of small molecules on Ru, Rh, Ir and NiAl, derived from measurements (three are those of functionals that match molecular beams, one of them RPBE), the mean absolute error was 0.41 eV (46% of the mean size) in rev-vdW-DF2, 0.50 (55%) in r²SCAN+rVV10, 0.35 (39%) in optB88-vdW and 0.16 (18%) in RPBE. On average rev-vdW-DF2 put the 7 from the gas 0.56 eV (77%) too low, the 5 splittings on the surface 0.29 eV (31%) too low and the 3 recombinations 0.28 eV (22%) too high. In rev-vdW-DF2, 29 differences between them of over 0.2 eV (0.87 on average) were 58% off, and 86% had the right sign. So rev-vdW-DF2 missed our pass mark (0.2 eV and 25%, with differences under 50% off and 85% right in sign). RPBE met it. Trends between faces are barely tested. No measured case had a halogen, a precursor or a large ligand, or was on Mo or a silicide.", "In all 26 whole reactions that were checked against tabulated enthalpies (of metal halides, carbonyls and RuO₄), all four methods put the way from the gaseous precursor to the film too far uphill, by a mean 1.6 to 1.9 eV a molecule (47% to 57% of the mean size). Their spread doesn't show this error, and how it's shared among the steps is unknown.", "That check is of clean faces. Among spectators only two values were checked, water's binding among O on Ru and CO's barrier to burning among O on Rh (with 0.44 of a layer, against the measured 0.5), and the mean absolute error was 0.18 eV (20% of the mean size) in rev-vdW-DF2, 0.33 (37%) in r²SCAN+rVV10, 0.18 (21%) in optB88-vdW and 0.27 (30%) in RPBE. These are too few for a pass.", "A lower arrangement may exist. A fragment that is no step's reactant has seldom had such a start.", "Of 161 random states and tops on covered faces, a search twice as long from another seed found one lower by over 0.1 eV for 29 (18%), by 1.12 eV at most, and only a higher one for 25. It found one for 1 of the 2 that had none.", "In 14 random cases with no spin in the narrower cells, VASP's r²SCAN+rVV10 gave the saddles' heights over their two ends within 0.008 eV of this program's on average (1.0% of their mean size), and 0.04 eV at worst."], "outcome": "The top is a saddle that was converged on DFT's forces, with a negative curvature along its mode. DFT relaxations from its two sides gave the structures before and after it. Those could stop at 0.05 eV/Å, so either may be a shelf and no true minimum. It's the highest point of a path of several stages, not all of which DFT followed. The reactants are still whole on both sides of this saddle, so it only changes how they're bound. A further search went on from there towards the products, and its top lies 0.69 eV lower in rev-vdW-DF2, though that is no converged saddle.", "top_above_the_reactants_eV": {"covered": {"r²SCAN+rVV10": 1.01, "optB88-vdW": 1.08, "RPBE": 2.22}, "clean": {"rev-vdW-DF2": 0.56, "r²SCAN+rVV10": 0.62, "optB88-vdW": 0.54, "RPBE": 0.4}}, "top_above_the_free_molecule_eV": {"covered": {"r²SCAN+rVV10": 0.46, "optB88-vdW": 0.3, "RPBE": 2.52, "signs": "agree"}, "clean": {"rev-vdW-DF2": -1.69, "r²SCAN+rVV10": -1.71, "optB88-vdW": -1.71, "RPBE": -0.52}}, "rise_of_the_top_from_the_clean_face_eV": {"optB88-vdW": 2.01, "RPBE": 3.04, "signs": "agree"}, "rates": {"about": "By transition-state theory, at kT/h over the highest in free energy of the top and the two sides, with no tunnelling, diffusion or count of equivalent paths. Where two fragments meet, a constant is per site, and is to be multiplied by both coverages. The adsorbate's atoms vibrate harmonically on a rigid slab, with imaginary modes and those under 50 cm⁻¹ raised to that, which understates the entropy of what is loosely bound. They leave out the layer's own vibrations and the entropy of its arrangements. The products apart have no energy here, so no rise to them is counted.", "°C": [200, 300, 400], "forward": {"rev-vdW-DF2_zero_point_change_to_the_top_eV": -0.01, "rev-vdW-DF2_prefactor_over_the_top_at_300_°C_per_s": "2.7e+11", "log10_rate_constant_per_s": {"rev-vdW-DF2": [0.5, 2.4, 3.8], "r²SCAN+rVV10": [0.7, 2.6, 3.9], "optB88-vdW": [0.0, 2.0, 3.4], "RPBE": [-12.1, -8.0, -5.1], "range": [12.8, 10.6, 9.0], "range_without_RPBE": [0.7, 0.6, 0.5]}}, "from_the_gas": {"about": "Of an ideal gas that is trapped at every collision, and then either leaves or takes this step, on 15 sites a nm². It assumes a free way to where the path begins, which may be a ready hole in the layer, so the real chance may be orders of magnitude lower.", "collisions_per_site_and_s_at_10_Pa": [6200.0, 5600.0, 5200.0], "log10_chance_per_collision_if_the_way_in_is_free": {"rev-vdW-DF2": [-10.5, -9.4, -8.6], "r²SCAN+rVV10": [-10.3, -9.2, -8.5], "optB88-vdW": [-8.6, -7.9, -7.3], "RPBE": [-32.3, -27.4, -23.9], "range": [23.7, 19.5, 16.6], "range_without_RPBE": [1.9, 1.5, 1.3]}}}, "in_rev-vdW-DF2": {"apart": {"Ti(CH3)Cl3*": "it lies clear of the slab"}, "along_the_path": {"before": {"eV_against_the_top_on_the_structures_mesh": -0.66, "parting_Ti1–Cl6_Å": 2.22, "bonded": "it lies clear of the slab"}, "top": {"eV_against_the_top_on_the_structures_mesh": 0.0, "parting_Ti1–Cl6_Å": 2.3, "bonded": "Ti to 1 Al; Cl to 1 Al (×2)"}, "after": {"eV_against_the_top_on_the_structures_mesh": -0.15, "parting_Ti1–Cl6_Å": 2.38, "bonded": "Ti to 3 Al; C to 1 Al; Cl to 1 Al (×2)"}}, "at_the_top": {"bonds_to_the_slab_Å": {"Ti1–Al(s)": [2.87], "Cl6–Al(s)": [2.63], "Cl8–Al(s)": [2.56]}, "own_bonds_Å": {"Ti1–C2": 2.1, "C2–H3": 1.11, "C2–H4": 1.1, "C2–H5": 1.1, "Ti1–Cl6": 2.3, "Ti1–Cl7": 2.25, "Ti1–Cl8": 2.26}, "bader_charge_e": "not given, as its basins were doubtful", "work_function_eV": {"the_layer_alone": 4.36, "with_it": 4.62}, "wavenumbers_cm-1": "8i 37 47 91 92 99 114 124 138 149 163 171 295 366 395 446 517 620 1127 1337 1360 2872 2966 3006", "to_the_nearest_spectators_Å": ["H4–H(l) 2.07", "Cl6–H(l) 2.43", "H3–C(l) 2.65"], "structure_Å": "Ti1 0.00 0.00 2.40; C2 -0.75 1.96 2.29; H3 0.20 2.39 2.70; H4 -1.50 2.00 3.10; H5 -1.07 2.62 1.47; Cl6 -0.75 -2.09 1.83; Cl7 -0.42 -0.21 4.60; Cl8 2.25 0.07 2.21; Al(s) -0.66 0.83 -0.26; Al(s) -0.69 -3.49 -0.40; Al(s) 2.03 0.70 -0.26; H(l) -3.02 3.35 2.70; H(l) -2.56 -2.77 3.30; C(l) 2.53 3.58 3.12"}}, "notes": ["Ti(CH3)Cl3* is bound differently on the clean face (Ti to 4 Al and 1 Ti; C to 1 Al; Cl to 1 Al (×3)), so the two faces' values are of unlike states.", "In RPBE the reactant lies above the free molecule at this structure, so barriers and rates from that state mean little there."], "run_times": ["a search for a fragment's layers with the learned potential PET-MAD (214 atoms): 10,254 s on 16 vCPUs (AMD EPYC).", "anneals by molecular dynamics, and relaxations with a learned potential, and not DFT (149 atoms): 94 s on one shared H100.", "relaxations with a learned potential, and not DFT (149 atoms): 2 s on one shared H100.", "rev-vdW-DF2 relaxation of a slab in our DFT code, 5 runs (149 atoms): 114 to 338 s each on 16 vCPUs (AMD EPYC, Intel Xeon).", "rev-vdW-DF2 single point on a slab in our DFT code, with a search for lower electronic states, 2 runs (149 atoms): 36 to 365 s each on 16 vCPUs (AMD EPYC, Intel Xeon).", "a search for a fragment's poses with the learned potential PET-MAD (92 atoms): 869 s on 16 vCPUs (Intel Xeon).", "a search for a step's saddles with the learned potential PET-MAD, 4 runs (92 to 157 atoms): 1,381 to 5,614 s each on 16 vCPUs (AMD EPYC, Intel Xeon).", "a search for a fragment's poses among spectators with the learned potential PET-MAD (157 atoms): 812 s on 16 vCPUs (Intel Xeon).", "rev-vdW-DF2 search for a saddle and its ends in our DFT code, with the learned potential PET-MAD choosing the steps, 2 runs (157 atoms): 1,893 to 6,546 s each on 16 vCPUs (Intel Xeon).", "r²SCAN+rVV10 single point on a slab in our DFT code, with a search for lower electronic states, 2 runs (149 to 157 atoms): 142 to 171 s each on 16 vCPUs (AMD EPYC).", "optB88-vdW single point on a slab in our DFT code, with a search for lower electronic states, 2 runs (149 to 157 atoms): 52 to 239 s each on 16 vCPUs (AMD EPYC, Intel Xeon).", "RPBE single point on a slab in our DFT code, with a search for lower electronic states, 2 runs (149 to 157 atoms): 54 s each on 16 vCPUs (AMD EPYC, Intel Xeon).", "rev-vdW-DF2 single point on a slab in our DFT code, with a search for lower electronic states (157 atoms): 249 s on 32 vCPUs (AMD EPYC).", "rev-vdW-DF2 force constants of an adsorbate by finite differences in our DFT code, 2 runs (157 atoms): 1,109 to 2,101 s each on 16 vCPUs (Intel Xeon)."]}